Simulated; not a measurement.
{"formula": "V3BO6", "space_group": "Pnma", "property": "Bader charges", "method": {"name": "r²SCAN+U (U = 1 eV on V), with Bader's analysis of the density", "program": "our DFT code", "known_error": "In our tests on over 100 crystals, our DFT code's and VASP's mean charges of an element differed by 0.01 e in the median, and by about 0.3 e at most, in perchlorates, where our DFT code's match a calculation with all the electrons."}, "notes": ["Sites are numbered by element in the order of the structure's list, and are given only where an element's atoms differ by 0.05 e or more.", "A Bader charge is not an oxidation state: in a salt it's usually smaller, and in an alloy it also counts how the atoms share the space.", "Our own script averages the atoms' charges, and gives any maximum of the density on a bond between two like atoms of a non-metal or metalloid to those atoms.", "The remaining notes are on the crystal's structure and ground state.", "In our tests on oxides, the gap in r²SCAN with a U missed measured ones by 0.5 eV on average, and was about as often too wide as too narrow.", "r²SCAN+U can choose the wrong magnetic order, or give one to a crystal that really has none."], "structure": {"cell": {"a": 10.179, "b": 8.575, "c": 4.427}, "sites": [["V", "4c", 0.0913, 0.25, 0.0347], ["V", "8d", 0.1295, 0.5693, 0.526], ["B", "4c", 0.2786, 0.25, 0.5952], ["O", "4c", 0.2752, 0.25, 0.273], ["O", "4c", 0.4128, 0.25, 0.7316], ["O", "8d", 0.0311, 0.0828, 0.2696], ["O", "8d", 0.2126, 0.1104, 0.7384]], "relaxed_in": "r²SCAN+U (U = 1 eV on V)", "starting_structure": "a calculated one from the Materials Project"}, "values": {"mean_charges_e": {"V": 1.95, "B": 2.42, "O": -1.38}, "charges_of_unlike_sites_e": {"O1": -1.51, "O2": -1.45, "O3": -1.2, "O4": -1.46}, "mean_basin_volumes_Å3": {"V": 8.2, "B": 1.2, "O": 11.8}}, "ground_state": {"method": "r²SCAN+U", "program": "our DFT code", "energy_above_hull_meV_per_atom": 0, "magnetic_order": "ferromagnetic"}, "notes_on_the_results": {"notes": ["The remaining notes are on the crystal's structure and ground state.", "The gap depends on the magnetic order: on the k-points of the final runs in r²SCAN+U, an order with opposed spins at +2.4 meV per V has a gap about 0.4 eV wider than the given order's."]}, "run_times": {"this_property": ["Our DFT code, r²SCAN+U single point with Bader charges (40 atoms, 108 k-points, spin-polarised): 87 s on 16 vCPUs (AMD EPYC)."]}}